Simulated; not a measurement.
{"material": "amorphous SiO₂/largely crystalline HfO₂ with an oxide layer of 50% Ce and 50% Sc", "family": "dipole layers between amorphous silica and largely crystalline hafnia", "design": {"dopant": "Sc", "codopant": "Ce", "share": 50}, "added_cations_1e14_per_cm2": {"Ce": 3.63, "Sc": 3.63}, "method": "Learned potentials made this structure. NEP89 quenched the two films, and PET-MAD relaxed them, and then, with every mass set to 25 u, melted the middle of the stack at 5000 K, held it at 3200 K for 4.5 ps, cooled it to 1400 K in 9 ps and then to 100 K, and relaxed it. r²SCAN at 500 eV (PAW, Γ point, dipole correction) then relaxed it for up to 12 steps, towards 0.12 eV/Å. Atoms tagged 0 stayed where the potentials put them, and those tagged 2 moved as one body. The undoped stacks' and crystalline oxides' values were calculated beforehand in the DFT code, with the same PAW files. A threshold shift is the vacuum step of a blank, which is the same stack with a layer of HfO₂, less this stack's.", "check_against_measurements": "This method missed its check: for six elements, differences between mean shifts were 0.32 V off, where 0.25 was allowed and predicting no change gives 0.44. That supports a large change's direction, and not its size. The other quantities are unchecked. No measured shift was compared for Ce. Measured with Sc alone, in other stacks: −0.05 V for a whole film of its oxide, with fixed charge taken out (Adachi et al., ECS Transactions 11(4), 157, 2007).", "limits": "There is no silicon channel, gate metal or fixed charge, and the layer was put at the interface by hand. The potentials have no explicit long-range electrostatics. PET-MAD's energies favour large dipoles more than r²SCAN's do, so it probably exaggerates differences between layers. The slab's free faces can set its gap. The melt's height is fixed by an assumed volume for each oxide, which the added thickness mostly repeats.", "note": "This is one small glass. Its step scatters from glass to glass by 0.6 to 1.2 V, depending on the layer, so only the mean of many is a prediction. A state's shares are as the DFT code divides it among the atoms, and another division would give other shares.", "zero_of_the_shifts": "The blank only adds HfO₂ to HfO₂, which should shift nothing, yet its vacuum step lies 0.26 ± 0.05 V from that of the stack with no layer, for an unknown cause. So the zero of these shifts is unsure by about that much, and those from the blank were mostly more negative than the measured ones.", "threshold_shift_of_all_cells_V": {"mean": -0.417, "standard_error": 0.062, "cells": 126, "mean_from_the_stack_with_no_layer": -0.152}, "r2SCAN": {"vacuum_step_hafnia_less_silica_eV": -0.738, "slab_gap_eV": 0.949, "highest_filled_state_shares": {"O": 0.95, "Si": 0.0, "Hf": 0.04, "Sc": 0.0, "Ce": 0.01}, "lowest_empty_state_shares": {"O": 0.03, "Si": 0.0, "Hf": 0.0, "Sc": 0.0, "Ce": 0.97}, "threshold_shift_V": -0.228, "largest_force_left_eV_per_angstrom": 0.091, "dopants": {"Ce": {"effective_coordination_number": 4.63, "oxygen_bond_angstrom": 2.226, "share_of_its_oxygens_on_Si": 0.44, "share_of_its_oxygens_on_Hf": 0.67}, "Sc": {"effective_coordination_number": 4.24, "oxygen_bond_angstrom": 2.036, "share_of_its_oxygens_on_Si": 0.5, "share_of_its_oxygens_on_Hf": 0.61}}, "Si_O_Si_bridges": 39, "oxygens_on_one_Si": 18, "O_O_bonds": 0}, "HSE06_on_that_structure": {"vacuum_step_hafnia_less_silica_eV": -0.747, "slab_gap_eV": 2.373}, "structure_from_the_learned_potentials": {"cell_angstrom": [10.5, 10.5, 29.0], "elements": "O Si Si Si O O O Si O O O O O O O Si O O Si Si O O Si O O Si O O Si O Si O Si O Si O O O Si O O O O O Si Si O O O Si O O O O Si O O Si O O O O O Si O Si O Si Si Si O O O O Hf O O O Hf Hf O Hf O Hf Hf O O Hf O O O O Hf O O O O Hf Hf O O O Hf O O Hf O O O O Hf O Hf Hf O O Hf Hf Hf O O O O O O O O O Hf O O Hf Hf Hf Hf O O O O Hf O O O O O Sc O O Sc Ce O O Ce O O Sc Ce O O O Ce O O O O Sc", "tags": "0001010110010101001110110111000101111000000100001001010101111010110001011212121111122222121211121222222211212221121212112122121111212212112221111111111111111111111111", "positions_angstrom": [[7.743, 0.365, 5.442], [9.655, 6.299, 8.061], [7.18, 1.645, 6.317], [8.651, 5.426, 10.68], [1.966, 5.513, 5.644], [9.015, 3.896, 10.262], [10.245, 7.582, 7.276], [2.459, 9.321, 10.208], [4.078, 9.526, 10.523], [6.762, 8.245, 5.248], [7.498, 1.3, 7.895], [10.167, 8.556, 15.344], [8.402, 5.485, 7.41], [5.786, 10.18, 12.421], [0.429, 5.288, 7.982], [9.812, 9.877, 16.224], [3.124, 0.401, 6.668], [3.268, 7.054, 7.406], [10.464, 7.044, 14.83], [2.278, 3.653, 11.045], [7.025, 5.483, 10.596], [9.973, 4.476, 5.691], [5.656, 6.304, 10.886], [1.914, 5.03, 11.82], [5.882, 6.712, 7.235], [2.242, 6.768, 16.817], [5.987, 7.82, 11.296], [6.841, 9.899, 10.001], [1.796, 0.036, 7.538], [5.55, 1.588, 6.118], [4.544, 6.226, 7.993], [1.882, 7.972, 10.835], [3.195, 3.532, 8.085], [9.326, 6.525, 9.616], [8.571, 2.435, 10.875], [8.534, 2.477, 12.504], [6.972, 2.257, 10.525], [1.057, 1.199, 8.433], [6.973, 10.341, 8.444], [4.412, 6.795, 5.108], [4.245, 4.676, 7.611], [9.366, 8.758, 5.256], [4.045, 2.17, 8.194], [1.02, 2.702, 10.713], [7.913, 9.271, 5.837], [8.308, 4.665, 6.013], [7.144, 5.593, 5.209], [2.264, 9.379, 8.584], [9.267, 0.665, 15.397], [2.872, 6.86, 5.829], [5.365, 10.351, 8.086], [4.722, 6.4, 9.573], [7.734, 9.245, 7.485], [1.751, 7.734, 17.968], [6.051, 6.814, 5.623], [9.545, 1.254, 10.259], [7.751, 3.126, 5.987], [5.632, 9.376, 10.999], [0.943, 7.085, 13.546], [6.421, 2.592, 15.903], [9.198, 6.068, 14.96], [1.903, 3.441, 7.073], [9.339, 5.92, 12.014], [0.908, 4.65, 6.55], [2.881, 4.005, 9.591], [4.908, 9.743, 13.77], [0.64, 10.018, 6.567], [0.274, 8.526, 6.076], [4.538, 0.976, 7.236], [0.675, 1.278, 10.032], [1.712, 7.989, 5.438], [0.567, 10.206, 17.219], [3.596, 0.146, 13.747], [2.167, 5.947, 22.07], [10.495, 4.393, 16.647], [10.14, 2.452, 21.864], [5.086, 2.459, 13.812], [2.168, 9.447, 22.073], [4.684, 2.654, 19.853], [5.246, 6.11, 19.49], [0.188, 5.634, 18.392], [9.527, 6.219, 19.841], [5.178, 7.631, 17.901], [3.634, 9.446, 23.471], [6.298, 0.703, 22.369], [7.413, 2.454, 22.072], [4.886, 5.952, 21.887], [6.298, 7.701, 22.369], [3.218, 4.231, 14.616], [4.929, 0.7, 23.844], [2.78, 5.396, 17.513], [7.744, 4.203, 23.888], [10.236, 2.604, 19.667], [6.159, 4.176, 20.254], [3.779, 4.669, 19.821], [7.411, 9.452, 22.074], [2.955, 10.109, 18.753], [3.634, 2.446, 23.471], [8.89, 2.451, 23.452], [10.183, 7.701, 23.818], [7.742, 0.704, 23.886], [10.139, 5.95, 21.864], [3.633, 5.946, 23.469], [4.885, 9.452, 21.888], [0.902, 7.4, 20.304], [2.028, 1.172, 17.742], [2.486, 7.696, 23.887], [1.073, 4.182, 20.287], [2.486, 4.196, 23.887], [4.929, 7.698, 23.844], [1.054, 0.696, 22.352], [4.948, 5.391, 12.036], [2.155, 5.854, 19.495], [1.054, 4.196, 22.349], [2.896, 1.768, 16.0], [2.485, 0.696, 23.892], [5.308, 7.814, 15.863], [8.89, 5.95, 23.451], [2.879, 1.959, 13.923], [5.809, 4.929, 17.621], [10.184, 4.198, 23.82], [5.941, 2.443, 18.314], [10.181, 0.701, 23.819], [4.929, 4.2, 23.845], [6.215, 7.888, 20.21], [4.886, 2.453, 21.888], [3.328, 2.489, 18.438], [8.515, 9.623, 17.185], [4.658, 9.357, 19.609], [5.257, 0.714, 20.274], [2.168, 2.445, 22.073], [7.426, 8.195, 18.328], [1.053, 7.697, 22.349], [8.89, 9.45, 23.452], [7.456, 3.897, 18.645], [7.413, 5.952, 22.072], [0.962, 6.226, 15.914], [9.267, 8.179, 19.193], [7.744, 7.701, 23.886], [6.298, 4.202, 22.37], [10.139, 9.451, 21.864], [0.119, 3.493, 14.976], [0.764, 0.818, 19.85], [8.533, 4.324, 16.925], [5.717, 9.779, 15.221], [9.883, 2.018, 13.978], [8.928, 4.208, 19.995], [4.591, 8.131, 13.735], [0.685, 6.62, 11.65], [3.496, 6.038, 13.686], [6.216, 9.888, 18.29], [8.526, 2.082, 18.594], [5.723, 2.96, 12.085], [3.34, 2.798, 11.944], [7.26, 7.438, 16.413], [7.432, 5.602, 15.763], [7.139, 0.954, 16.961], [7.613, 6.148, 18.949], [5.538, 5.931, 15.024], [1.546, 0.096, 10.736], [4.521, 3.544, 16.537], [3.276, 7.348, 15.745], [1.107, 1.453, 13.398], [0.623, 2.795, 17.799], [3.632, 7.31, 19.886], [0.772, 9.103, 19.134]]}, "structure_after_r2SCAN": {"cell_angstrom": [10.5, 10.5, 29.0], "elements": "O Si Si Si O O O Si O O O O O O O Si O O Si Si O O Si O O Si O O Si O Si O Si O Si O O O Si O O O O O Si Si O O O Si O O O O Si O O Si O O O O O Si O Si O Si Si Si O O O O Hf O O O Hf Hf O Hf O Hf Hf O O Hf O O O O Hf O O O O Hf Hf O O O Hf O O Hf O O O O Hf O Hf Hf O O Hf Hf Hf O O O O O O O O O Hf O O Hf Hf Hf Hf O O O O Hf O O O O O Sc O O Sc Ce O O Ce O O Sc Ce O O O Ce O O O O Sc", "tags": "0001010110010101001110110111000101111000000100001001010101111010110001011212121111122222121211121222222211212221121212112122121111212212112221111111111111111111111111", "positions_angstrom": [[7.743, 0.365, 5.442], [9.655, 6.299, 8.061], [7.18, 1.645, 6.317], [8.692, 5.37, 10.628], [1.966, 5.513, 5.644], [9.007, 3.866, 10.102], [10.245, 7.582, 7.276], [2.482, 9.314, 10.198], [4.1, 9.506, 10.498], [6.762, 8.245, 5.248], [7.498, 1.3, 7.895], [10.232, 9.184, 15.094], [8.402, 5.485, 7.41], [5.742, 10.201, 12.404], [0.429, 5.288, 7.982], [9.804, 10.361, 16.134], [3.124, 0.401, 6.668], [3.268, 7.054, 7.406], [10.346, 7.617, 14.63], [2.36, 3.689, 11.074], [7.068, 5.463, 10.634], [9.973, 4.476, 5.691], [5.712, 6.326, 10.877], [1.985, 5.078, 11.846], [5.882, 6.712, 7.235], [1.996, 7.151, 16.743], [6.064, 7.841, 11.267], [6.862, 9.931, 10.005], [1.796, 0.036, 7.538], [5.55, 1.588, 6.118], [4.544, 6.226, 7.993], [1.926, 7.943, 10.791], [3.195, 3.532, 8.085], [9.316, 6.536, 9.61], [8.586, 2.463, 10.841], [8.504, 2.698, 12.463], [6.984, 2.227, 10.547], [1.057, 1.199, 8.433], [6.973, 10.341, 8.444], [4.412, 6.795, 5.108], [4.245, 4.676, 7.611], [9.366, 8.758, 5.256], [4.045, 2.17, 8.194], [1.121, 2.698, 10.75], [7.913, 9.271, 5.837], [8.308, 4.665, 6.013], [7.144, 5.593, 5.209], [2.264, 9.379, 8.584], [9.287, 1.242, 15.436], [2.872, 6.86, 5.829], [5.365, 10.351, 8.086], [4.768, 6.395, 9.571], [7.734, 9.245, 7.485], [1.732, 8.125, 17.959], [6.051, 6.814, 5.623], [9.599, 1.276, 10.33], [7.751, 3.126, 5.987], [5.65, 9.387, 10.986], [0.93, 7.376, 13.448], [6.609, 3.345, 15.985], [8.927, 6.918, 14.481], [1.903, 3.441, 7.073], [9.454, 5.731, 11.96], [0.908, 4.65, 6.55], [2.892, 4.031, 9.588], [4.756, 9.809, 13.683], [0.64, 10.018, 6.567], [0.274, 8.526, 6.076], [4.538, 0.976, 7.236], [0.726, 1.291, 10.053], [1.712, 7.989, 5.438], [0.509, 10.633, 17.216], [3.464, 0.242, 13.644], [2.09, 6.438, 22.083], [10.615, 4.86, 16.812], [10.063, 2.942, 21.877], [5.234, 2.395, 13.864], [2.091, 9.938, 22.086], [4.652, 3.142, 19.852], [5.174, 6.589, 19.584], [0.055, 6.152, 18.496], [9.38, 6.729, 19.906], [5.126, 8.168, 17.929], [3.556, 9.937, 23.484], [6.221, 1.194, 22.382], [7.336, 2.945, 22.084], [4.808, 6.443, 21.9], [6.221, 8.192, 22.382], [3.336, 4.347, 14.598], [4.851, 1.191, 23.856], [2.27, 5.643, 17.362], [7.667, 4.694, 23.9], [10.204, 3.09, 19.71], [6.094, 4.647, 20.256], [3.671, 5.167, 19.748], [7.333, 9.943, 22.087], [2.905, 10.548, 18.785], [3.556, 2.936, 23.484], [8.813, 2.942, 23.464], [10.105, 8.192, 23.831], [7.665, 1.195, 23.899], [10.062, 6.441, 21.877], [3.555, 6.437, 23.482], [4.808, 9.942, 21.901], [0.808, 7.899, 20.312], [2.037, 1.575, 17.765], [2.408, 8.186, 23.9], [1.003, 4.631, 20.293], [2.408, 4.687, 23.9], [4.852, 8.188, 23.857], [0.976, 1.187, 22.365], [5.0, 5.464, 12.058], [2.049, 6.36, 19.492], [0.976, 4.687, 22.362], [2.98, 2.008, 16.029], [2.408, 1.186, 23.905], [5.211, 7.982, 15.94], [8.813, 6.441, 23.464], [3.006, 2.134, 13.977], [5.584, 5.446, 17.746], [10.107, 4.689, 23.833], [5.921, 2.922, 18.299], [10.104, 1.192, 23.832], [4.852, 4.69, 23.858], [6.142, 8.411, 20.231], [4.809, 2.944, 21.901], [3.321, 2.932, 18.413], [8.457, 9.999, 16.994], [4.649, 9.842, 19.616], [5.228, 1.21, 20.262], [2.091, 2.936, 22.086], [7.369, 8.65, 18.244], [0.976, 8.188, 22.362], [8.812, 9.941, 23.464], [7.4, 4.47, 18.57], [7.335, 6.442, 22.085], [0.604, 6.834, 15.908], [9.187, 8.681, 19.156], [7.666, 8.192, 23.899], [6.221, 4.693, 22.383], [10.061, 9.942, 21.877], [-0.219, 4.189, 15.039], [0.673, 1.265, 19.883], [8.596, 5.096, 16.994], [5.505, 9.822, 15.142], [9.881, 2.601, 14.015], [8.84, 4.671, 19.967], [4.405, 8.2, 13.561], [0.703, 6.634, 11.639], [3.531, 6.195, 13.622], [6.261, 10.404, 18.285], [8.506, 2.604, 18.484], [5.854, 3.008, 12.156], [3.49, 2.912, 11.966], [7.168, 7.695, 16.43], [7.569, 5.984, 15.507], [7.249, 1.503, 17.037], [7.479, 6.649, 19.026], [5.491, 6.118, 15.036], [1.583, 0.093, 10.746], [4.56, 3.994, 16.548], [3.18, 7.481, 15.721], [1.145, 2.074, 13.55], [0.616, 3.185, 17.835], [3.551, 7.785, 19.876], [0.658, 9.569, 19.143]]}, "run_times": ["melt and quench of 2 cells with the learned potential PET-MAD, 64 runs (166 atoms): 2,159 to 4,455 s each on 4 vCPUs (AMD EPYC, Intel Xeon).", "r²SCAN relaxation, 127 runs (166 atoms): 387 to 5,953 s each on 16 vCPUs (AMD EPYC, Intel Xeon).", "HSE06 single point, 4 runs (166 atoms): 468 to 1,099 s each on 16 vCPUs (AMD EPYC, Intel Xeon)."]}